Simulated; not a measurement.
{"formula": "HoB4", "space_group": "P4/mbm", "property": "Seebeck coefficient against doping and temperature", "of": {"carriers": "holes"}, "method": {"name": "Boltzmann equation at a constant relaxation time, on HSE06's bands without spin–orbit coupling, as our own script fitted them to its levels and r²SCAN's", "program": "Our DFT code and BoltzTraP2 26.3.1", "known_error": "In our tests on five undoped semimetals at 300 K, it had the wrong sign in two, and missed the measured coefficients by 8 to 79 μV/K, while it gave another, Fe₂VAl, a false gap of about 1 eV. In later tests with our DFT code on ScAs and WSi₂, whose bands overlap by over 1 eV, it had the right signs, and missed their small coefficients by up to 7 μV/K. Our only test on a doped crystal whose bands overlap by over 0.1 eV in r²SCAN was Cu₃SbSe₄, which is really a semiconductor, and there it missed measured coefficients by up to 370 μV/K. Those tests were with spin–orbit coupling."}, "notes": ["Each mass is that of one parabolic band with as many holes and the same conductivity or Seebeck coefficient. Those are of the holes alone, and count the undoped crystal's own among them.", "The values without an axis are for grains of all orientations side by side.", "While one sign of carrier conducts, the coefficient depends on how the relaxation time changes with energy, and not on its length. The second set of values has scattering in proportion to the density of states, which in doped crystals missed measurements by more, nearly always falling short, and sometimes had the wrong sign. Among undoped semimetals it had the measured sign in CoSi, NbP, NbAs, TaAs and ScAs, but on r²SCAN's bands not in Fe₂VAl.", "Doping only moves the Fermi level in the static crystal's bands, which is crude at 10²¹ per cm³. Phonon drag and polarons are left out, and whether the crystal can be so doped or so heated isn't calculated.", "The remaining notes are on the crystal's structure and ground state.", "Ho is calculated as trivalent, with its 4f electrons held in the core, so their moment and levels are left out. Its PAW file is pslibrary's, regenerated with an added f projector that was set by agreement with VASP."], "caution": "Some of these results are doubtful; see the notes after them.", "values": {"seebeck_coefficient_microvolt_per_K": null}, "structure": {"cell": {"a": 7.071, "c": 3.998}, "sites": [["Ho", "4g", 0.1821, 0.6821, 0], ["B", "4e", 0, 0, 0.203], ["B", "4h", 0.4127, 0.9127, 0.5], ["B", "8j", 0.0386, 0.1761, 0.5]], "relaxed_in": "r²SCAN", "starting_structure": "a calculated one from the Materials Project"}, "ground_state": {"method": "r²SCAN", "program": "our DFT code", "energy_above_hull_meV_per_atom": 0, "magnetic_order_without_4f_moments": "none"}, "notes_on_the_results": {"notes": ["The interpolation misses further points by about 12 meV, which is more than our check allows. So the figures are only a guide, and aren't counted as this crystal's values.", "The bands are r²SCAN's, corrected by a fit to HSE06's own levels at 79 k-points. Near the edges the fit misses a point that is left out of it by about 15 meV, on average.", "The bands have an overlap of 0.96 eV, against an overlap of 0.89 eV in r²SCAN. A narrow gap or an overlap can change much with the method, and these results with it. The 4f electrons of Ho are held in the core. That leaves out their moments, which would scatter the carriers, and their levels, which may lie in the gap and trap them.", "Within 0.3 eV of their top, the valence bands have maxima at a point near k = (0, 0, 0.27) (2 valleys, shared by 2 bands). Here k is in the reciprocal axes of the conventional cell. Valleys with a barrier of under 15 meV between them count as one.", "These bands leave out spin–orbit coupling, which our DFT code can't give with the PAW files that we made to hold 4f in the core. It would change the coefficient wherever it splits or moves a band's edge, and may well split the holes', which several bands share. In VASP's r²SCAN, the bands have an overlap of 0.91 eV with it, and an overlap of 0.84 eV without.", "BoltzTraP2 interpolated the bands from 649 k-points that symmetry leaves distinct, and misses further points in and around the overlap by about 12 meV.", "If the real crystal has a gap, even HSE06 may leave it too narrow or closed, since the structure was relaxed without one, which can move the bonds that set it.", "The undoped crystal's own electrons and holes change the coefficient by 10 μV/K or more up to 10²¹ per cm³ at 300 K, up to 10²¹ at 600 K and up to 10²¹ at 900 K, and the second set's often at heavier doping and lower temperature too. Those values hang on the overlap, and on giving electrons and holes the same relaxation time.", "The undoped values hang on the overlap, and the coefficient above all on the assumption that electrons and holes have the same relaxation time. At 600 and 900 K the two sets disagree even in its sign, so the bands alone don't settle it.", "The highest power factor is sought among the dopings of 10¹⁷ to 10²¹ per cm³ that give the coefficient the carriers' own sign, and leave the Fermi level within 0.5 eV of the overlap. At 300, 600 and 900 K it is still rising at one of those limits. At 300, 600 and 900 K its coefficient is under 100 μV/K in size, so the carriers' own conduction of heat would leave a poor thermoelectric."]}, "run_times": {"this_property": ["Our DFT code, r²SCAN single point with band energies, 4 runs (20 atoms, 252 k-points): from 9 s (bands at 30 k-points) to 14 s (bands at 252 k-points) on 16 vCPUs (AMD EPYC), summing to 45 s.", "Our DFT code, r²SCAN single point with band energies, 3 runs (20 atoms, 252 k-points): from 9 s (bands at 8 k-points) to 29 s (bands at 11 k-points) on 4 vCPUs, summing to 52 s.", "Gaussian-process model of a hybrid's correction to the bands, 4 runs: 2 s each on 4 vCPUs (Intel Xeon), summing to 8 s.", "Our DFT code, HSE06 single point with band energies, 3 runs (20 atoms, 32 k-points, light settings): from 2.9 min (bands at 20 k-points) to 4.9 min (bands at 28 k-points) on 16 vCPUs (AMD EPYC), summing to 11 min.", "BoltzTraP2, band interpolation and Boltzmann transport (20 atoms, 8 bands, 649 irreducible k-points): 12 s on 4 vCPUs (Intel Xeon).", "BoltzTraP2, band interpolation and search for valleys (20 atoms, 8 bands, 649 irreducible k-points): 12 s on 4 vCPUs (Intel Xeon).", "Together these used 3.3 vCPU-hours."]}}